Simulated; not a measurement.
{"formula": "HgCdTeS", "space_group": "R3m", "property": "electric field gradients and quadrupole couplings", "method": {"name": "r²SCAN+rVV10", "program": "dft", "known_error": "These runs use's own PAW data, which differ from the ground state's."}, "notes": ["The gradients are for atoms at rest. Vzz is the tensor's principal value of largest size. A coupling is the size of eQVzz/h, for the isotope's tabulated quadrupole moment Q (Stone, IAEA, INDC(NDS)-0833, 2021).", "Spin–orbit coupling is left out, which can move the gradients at and beside Hg and Te. In our tests it moved some heavy elements' by next to nothing, and Bi's in Bi₂Se₃ by over half.", "We haven't compared a gradient at Hg with measurement, so the known error doesn't cover it."], "caution": "Some of these results are doubtful; see the notes after them.", "structure": {"cell": {"a": 4.377, "c": 21.51}, "sites": [["Hg", "3a", 0, 0, 0], ["Cd", "3a", 0, 0, 0.482], ["Te", "3a", 0, 0, 0.6137], ["S", "3a", 0, 0, 0.1185]], "relaxed_in": "r²SCAN+rVV10", "starting_structure": "a calculated one from the Alexandria database"}, "values": {"sites": {"Hg": {"Vzz_1e21_V_per_m2": -3.08, "asymmetry": 0.0, "Vzz_axis": "along c (towards a neighbouring S)", "isotope": "201Hg", "quadrupole_coupling_size_MHz": 28.8, "highest_NQR_line_MHz": 14.4}, "Cd": {"Vzz_1e21_V_per_m2": 2.34, "asymmetry": 0.0}, "Te": {"Vzz_1e21_V_per_m2": 3.23, "asymmetry": 0.0}, "S": {"Vzz_1e21_V_per_m2": 0.38, "asymmetry": 0.0, "isotope": "33S", "quadrupole_coupling_size_MHz": 0.631, "highest_NQR_line_MHz": 0.316}}}, "ground_state": {"method": "r²SCAN+rVV10", "program": "dft", "energy_above_hull_meV_per_atom": 85, "magnetic_order": "none"}, "notes_on_the_results": {"notes": ["At Cd, Te and S, a coarser mesh of k-points may change the gradient by up to a quarter, or by 0.04 × 10²¹ V/m² where it is small.", "The remaining notes are on the crystal's structure and ground state.", "The ground state's bands, in r²SCAN+rVV10, touch or overlap only slightly, and that functional can close a real gap."]}, "run_times": {"this_property": ["r²SCAN+rVV10 single point with electric field gradients (4 atoms, 8,788 k-points): 5.7 min on 4 vCPUs (Intel Xeon).", "r²SCAN+rVV10 single point with electric field gradients on a coarser k-mesh as a check (4 atoms, 4,000 k-points): 2.8 min on 4 vCPUs (Intel Xeon).", "Together these used 34 vCPU-minutes."]}}